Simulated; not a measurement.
{"formula": "RbCuAl(PO4)2", "space_group": "P2_1/c", "property": "magnetic ground state among collinear orders", "method": {"name": "r²SCAN", "program": "dft", "known_error": "On insulators without a U in our tests, it told rightly whether a magnet has a net moment or is an antiferromagnet in 124 of 135, missed measured ordered moments by 0.4 μB on average, and gave an order to 9 of 22 that really have none. Its competing phases and elements may have used any of our builds. Put on one zero, their energies agreed within 0.13 meV per atom in nine of ten, but about one magnetic run in fifty ended in another state."}, "notes": ["The moments are spins alone, and a site's is that within a sphere whose radius is about 0.4 of its atom's shortest bond.", "A label such as O7 counts that element's sites, in the structure's order."], "caution": "Some of these results are doubtful; see the notes after them.", "values": {"magnetic_order": "antiferromagnetic", "kind_of_order_is_decided_in_this_method": true, "net_moment_μB_per_formula_unit": 0.0, "site_moments_μB": {"Cu": [0.7, -0.7], "O7": [0.06, -0.06], "O8": [0.07, -0.07]}, "list_of_orders": [{"order": "spins opposed in all of the Cu–Cu pairs at 2.89 Å, all at 2.98 Å and half at 7.52 Å", "energy_meV_per_magnetic_atom": -3.1}, {"order": "the ground state's order (spins opposed in all of the Cu–Cu pairs at 2.89 Å, all at 2.98 Å and none at 7.52 Å)", "energy_meV_per_magnetic_atom": -3.1}, {"order": "spins opposed in all of the Cu–Cu pairs at 2.89 Å, all at 2.98 Å and all at 7.52 Å", "energy_meV_per_magnetic_atom": -3.1}, {"order": "spins opposed in half of the Cu–Cu pairs at 2.89 Å, half at 2.98 Å and half at 7.52 Å", "energy_meV_per_magnetic_atom": -1.6}, {"order": "parallel spins", "energy_meV_per_magnetic_atom": 0}]}, "structure": {"cell": {"a": 5.06, "b": 14.078, "c": 9.398, "beta": 100.01}, "sites": [["Rb", "4e", 0.2129, 0.173, 0.2855], ["Cu", "4e", 0.2391, 0.0414, 0.9502], ["Al", "4e", 0.249, 0.6299, 0.8896], ["P", "4e", 0.2745, 0.6717, 0.55], ["P", "4e", 0.276, 0.0122, 0.6637], ["O", "4e", 0.0033, 0.0487, 0.6946], ["O", "4e", 0.0956, 0.5855, 0.4856], ["O", "4e", 0.1613, 0.7419, 0.9594], ["O", "4e", 0.2335, 0.5783, 0.0746], ["O", "4e", 0.2502, 0.6881, 0.7078], ["O", "4e", 0.407, 0.092, 0.5881], ["O", "4e", 0.4321, 0.159, 0.9685], ["O", "4e", 0.4483, 0.5103, 0.3117]], "relaxed_in": "r²SCAN", "starting_structure": "a calculated one from the Materials Project"}, "ground_state": {"method": "r²SCAN", "program": "dft", "energy_above_hull_meV_per_atom": 0}, "notes_on_the_results": {"notes": ["By their coarse meshes of k-points, the list's energies can be several meV off.", "Spins are opposed in all of the Cu–Cu pairs at 2.89 Å and in all at 2.98 Å. The spins form alternating (100) layers, 2.4 to 2.6 Å apart.", "This is the lowest state found from 14 collinear starts. The list's distances and energies, per Cu, are from rougher runs with fewer k-points, on the structure relaxed from parallel spins. With the full k-points, and relaxed only where that promised a gain, this state lies 3.1 meV per Cu below parallel spins. Relaxing this order promised next to no gain, so its structure is the one to which the parallel start relaxed. The list leaves out further states, from −1.4 up.", "Without a U, the gap in r²SCAN of a compound with moments on an open d shell can be several times too narrow."]}}